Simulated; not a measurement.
{"formula": "YPdAs", "space_group": "P6_3mc", "property": "orbital make-up of the electronic states", "method": {"name": "r²SCAN, with Löwdin's projections of the states", "program": "our DFT code", "known_error": "In our tests on 61 crystals, our DFT code and VASP agreed within 0.05 eV on a centre and 1 point on a share nine times in ten, but another choice of orbitals often changes a share by 10 to 60% of itself, and typically moves a centre by 0.1 eV, or by 0.3 for an early metal's d and 0.7 for a metal's p."}, "notes": ["Our DFT code projects the states on free atoms' orbitals, made orthogonal by Löwdin's method, and our own script averages over energy, so counts and shares are approximate.", "A shell's centre is the mean energy of the middle 80% of its filled states, over all its element's atoms, and its marks are the means around their 10% and 90% points. Its count includes its share of the bonds, so a formally empty shell has one too.", "Energies are from the Fermi level, and states are counted down to −12 eV, or −17 for Y 4d, As 4s and As 4p. A shell may have gaps between its marks, so its centre is a mean and needn't be a level. Weight in a distant band can pull a mark far out, and the centre too.", "Densities of states are of both spins, and are converged to about 5%, except beside narrow peaks and in dips. Those at the Fermi level are averaged over about 0.1 eV, so beside a steep edge they take in its tail.", "The rest of the states lies in shells that aren't named, such as most elements' outer s, or in no orbital, as between the atoms. Most metals' empty p shells aren't projected on, so their neighbours' counts and shares take in part of that weight.", "The d shell of Y is wide enough to take in part of the neighbours' states, so its weight in the filled states and at the Fermi level can be too high."], "caution": "Some of these results are doubtful; see the notes after them.", "structure": {"cell": {"a": 4.308, "c": 7.436}, "sites": [["Y", "2a", 0, 0, 0], ["Pd", "2b", "1/3", "2/3", 0.2267], ["As", "2b", "1/3", "2/3", 0.7737]], "relaxed_in": "r²SCAN", "starting_structure": "a calculated one from the Open Quantum Materials Database"}, "values": {"filled_shells": {"Y 4d": {"electrons_per_atom": 2.0, "centre_eV": -3.63, "lower_mark_eV": null, "upper_mark_eV": -1.5}, "Pd 4d": {"electrons_per_atom": 9.2, "centre_eV": -4.06, "lower_mark_eV": -5.6, "upper_mark_eV": -2.3}, "As 4s": {"electrons_per_atom": 1.5, "centre_eV": -12.29, "lower_mark_eV": -12.6, "upper_mark_eV": -8.7}, "As 4p": {"electrons_per_atom": 3.9, "centre_eV": -4.15, "lower_mark_eV": -6.2, "upper_mark_eV": -1.6}}, "states_at_the_fermi_level_per_eV_per_atom": 0.12, "mean_states_per_eV_per_atom_in_ranges_from_the_fermi_level": {"−1.5 to 0 eV": 0.15, "−0.3 to 0 eV": 0.036, "0 to 0.3 eV": 0.9, "0 to 1.5 eV": 0.54}, "shares_at_the_fermi_level_percent": {"Y 4d": 69, "Pd 4d": 9, "As 4p": 8, "As 4s": 2, "the rest": 12}, "states_at_the_fermi_level_per_eV_per_atom_of_its_element": {"Y 4d": 0.25, "Pd 4d": 0.034, "As 4s": 0.006, "As 4p": 0.027}}, "ground_state": {"method": "r²SCAN", "program": "our DFT code", "energy_above_hull_meV_per_atom": 17, "magnetic_order": "none"}, "notes_on_the_results": {"notes": ["Part of Y 4d lies far down, among the s bands, which pull its lower mark down to −8.9 eV, so that isn't given as a value.", "Averaged over about 0.1 eV, the curve that gives the ranges' means has 0.308 at its own Fermi level, so the figures at the Fermi level depend much on how the states are smeared and sampled.", "Within 1.5 eV of the Fermi level the density of states, per eV and atom and averaged over about 0.1 eV, is highest (1.03) at +0.20 eV. It stays above half of that from +0.03 to +0.53 eV. Within 1.5 eV of the Fermi level it is lowest (0.033) at −0.15 eV.", "The remaining notes are on the crystal's structure and ground state.", "Another structure of this formula, one built by analogy with a form of TbPdAs, in space group Pnma, lies 17 meV per atom below the crystal."]}, "run_times": {"this_property": ["Our DFT code, r²SCAN single point with density of states (6 atoms, 500 k-points, 2,916-point k-mesh for the density of states): 67 s on 4 vCPUs (Intel Xeon)."]}}